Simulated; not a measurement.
{"material": "amorphous Ge₀.₈B₀.₂O₁.₉ on GaN", "family": "amorphous insulators on GaN and silicon carbide", "design": {"channel": "GaN", "host": "Ge", "guest": "B", "share": 0.2, "nitrogen": 0}, "what": "one periodic stack of amorphous Ge₀.₈B₀.₂O₁.₉ and GaN(0001), with two interfaces", "formula": "Ga120B8Ge32H18N120O85", "method": "Quenched from the melt with the learned potential PET-MAD, and partly relaxed in r²SCAN with the channel's inner planes held. The barriers use this stack's line-up, HSE06 edges for the channel, and dielectric-dependent PBE0 edges for the vibrating glass. The channel is two mirrored halves, whose backs are capped with hydrogen and face each other across a gap.", "check_against_measurements": {"summary": "Barriers for holes were compared with 18 photoemission values from three groups, mostly of simple oxides on GaN. A change of insulator within one group's values was 0.63 eV off, against 1.03 eV for predicting no change, but among the metal oxides alone it was hardly better than predicting no change. Barriers for electrons failed the same check (1.6 eV off, no better than no change), and oxynitrides, the interface's own dipole and the other properties are unchecked.", "properties": {"barrier for holes": {"bar": "missed, with an error in a change of 0.63 eV, where 0.5 was allowed and predicting no change gives 1.03", "least_change_taken_as_resolved": "0.65 eV"}}, "failed": {"barrier for electrons": "an error in a change of 1.63 eV, against a bar of 0.50 and 1.60 for predicting no change"}}, "known_limit": "Against 12 measured cases on GaN and SiC, ten of this method's conduction edges were within about 0.8 eV, as often high as low. MgO's was about 3 eV too low, and that of an oxide of Al and Ti 1.5 eV too high. So a change in the barrier for electrons between insulators was no better than predicting none.", "caveats": ["By our own rule, a cell is partly crystallised if its cations' strongest Bragg peak is over half a perfect crystal's. Glassy ones have 0.15 to 0.4 of it, and some lie between.", "The hybrid's gaps of these glasses can miss those of real films by about 2 eV either way. Silica's is 9.9 eV against a measured 8.9 (Afanas'ev and Stesmans, 2000), and MgO's barriers on GaN are 2.3 eV for holes and 0.1 for electrons, against a measured 1.2 and 2.8 (Supardan and colleagues, 2019)."], "quench_ps": 13.8, "partly_crystallised": false, "strongest_bragg_peak_of_the_cations": 0.193, "barriers_ev": {"electrons": 1.901, "holes": 2.274}, "r2scan_gap_at_one_k_point_ev": 2.388, "largest_force_left_ev_angstrom": 0.102, "structure_from_learned_potential": {"lattice_angstrom": [[9.567, 5.524, 0.0], [-9.567, 5.524, 0.0], [0.0, 0.0, 47.712]], "sites_fractional": [["Ga", 0.0013, 0.5087, 0.5867], ["Ga", 0.1623, 0.8329, 0.5854], ["Ga", 0.9986, 0.0042, 0.5877], ["Ga", 0.1674, 0.3537, 0.5892], ["Ga", 0.3205, 0.6499, 0.5891], ["Ga", 0.3339, 0.1719, 0.5851], ["Ga", 0.4984, 0.4894, 0.5897], ["Ga", 0.6677, 0.8307, 0.5912], ["Ga", 0.4958, 0.9966, 0.5887], ["Ga", 0.6737, 0.331, 0.5883], ["Ga", 0.8333, 0.6665, 0.5859], ["Ga", 0.8284, 0.1597, 0.5866], ["N", 0.1706, 0.6716, 0.5731], ["N", 0.3301, 0.0014, 0.5741], ["N", 0.1663, 0.1781, 0.5764], ["N", 0.341, 0.499, 0.5738], ["N", 0.4947, 0.8248, 0.5781], ["N", 0.5067, 0.3313, 0.5742], ["N", 0.6613, 0.6609, 0.5759], ["N", 0.8285, 0.9942, 0.5737], ["N", 0.6608, 0.1601, 0.5739], ["N", 0.8325, 0.5008, 0.5733], ["N", 0.9991, 0.8368, 0.5732], ["N", 0.9948, 0.3352, 0.5751], ["Ga", 0.1678, 0.6674, 0.5329], ["Ga", 0.3335, 0.0001, 0.5333], ["Ga", 0.1659, 0.1685, 0.5342], ["Ga", 0.3348, 0.4998, 0.5335], ["Ga", 0.4997, 0.8316, 0.5352], ["Ga", 0.5021, 0.3343, 0.5336], ["Ga", 0.6651, 0.6659, 0.5345], ["Ga", 0.832, 0.9984, 0.5336], ["Ga", 0.6655, 0.166, 0.5336], ["Ga", 0.833, 0.4999, 0.5331], ["Ga", 0.9998, 0.8339, 0.533], ["Ga", 0.9994, 0.3334, 0.5339], ["N", 0.0, 0.5, 0.5202], ["N", 0.1667, 0.8333, 0.5202], ["N", 0.0, 0.0, 0.5202], ["N", 0.1667, 0.3333, 0.5202], ["N", 0.3333, 0.6667, 0.5202], ["N", 0.3333, 0.1667, 0.5202], ["N", 0.5, 0.5, 0.5202], ["N", 0.6667, 0.8333, 0.5202], ["N", 0.5, 0.0, 0.5202], ["N", 0.6667, 0.3333, 0.5202], ["N", 0.8333, 0.6667, 0.5202], ["N", 0.8333, 0.1667, 0.5202], ["Ga", 0.0, 0.5, 0.4792], ["Ga", 0.1667, 0.8333, 0.4792], ["Ga", 0.0, 0.0, 0.4792], ["Ga", 0.1667, 0.3333, 0.4792], ["Ga", 0.3333, 0.6667, 0.4792], ["Ga", 0.3333, 0.1667, 0.4792], ["Ga", 0.5, 0.5, 0.4792], ["Ga", 0.6667, 0.8333, 0.4792], ["Ga", 0.5, 0.0, 0.4792], ["Ga", 0.6667, 0.3333, 0.4792], ["Ga", 0.8333, 0.6667, 0.4792], ["Ga", 0.8333, 0.1667, 0.4792], ["N", 0.1667, 0.6667, 0.4658], ["N", 0.3333, 1.0, 0.4658], ["N", 0.1667, 0.1667, 0.4658], ["N", 0.3333, 0.5, 0.4658], ["N", 0.5, 0.8333, 0.4658], ["N", 0.5, 0.3333, 0.4658], ["N", 0.6667, 0.6667, 0.4658], ["N", 0.8333, 1.0, 0.4658], ["N", 0.6667, 0.1667, 0.4658], ["N", 0.8333, 0.5, 0.4658], ["N", 0.0, 0.8333, 0.4658], ["N", 1.0, 0.3333, 0.4658], ["Ga", 0.1667, 0.6667, 0.4248], ["Ga", 0.3333, 1.0, 0.4248], ["Ga", 0.1667, 0.1667, 0.4248], ["Ga", 0.3333, 0.5, 0.4248], ["Ga", 0.5, 0.8333, 0.4248], ["Ga", 0.5, 0.3333, 0.4248], ["Ga", 0.6667, 0.6667, 0.4248], ["Ga", 0.8333, 1.0, 0.4248], ["Ga", 0.6667, 0.1667, 0.4248], ["Ga", 0.8333, 0.5, 0.4248], ["Ga", 0.0, 0.8333, 0.4248], ["Ga", 1.0, 0.3333, 0.4248], ["N", 0.0, 0.5, 0.4113], ["N", 0.1667, 0.8333, 0.4113], ["N", 0.0, 0.0, 0.4113], ["N", 0.1667, 0.3333, 0.4113], ["N", 0.3333, 0.6667, 0.4113], ["N", 0.3333, 0.1667, 0.4113], ["N", 0.5, 0.5, 0.4113], ["N", 0.6667, 0.8333, 0.4113], ["N", 0.5, 0.0, 0.4113], ["N", 0.6667, 0.3333, 0.4113], ["N", 0.8333, 0.6667, 0.4113], ["N", 0.8333, 0.1667, 0.4113], ["Ga", 0.0, 0.5, 0.3703], ["Ga", 0.1667, 0.8333, 0.3703], ["Ga", 0.0, 0.0, 0.3703], ["Ga", 0.1667, 0.3333, 0.3703], ["Ga", 0.3333, 0.6667, 0.3703], ["Ga", 0.3333, 0.1667, 0.3703], ["Ga", 0.5, 0.5, 0.3703], ["Ga", 0.6667, 0.8333, 0.3703], ["Ga", 0.5, 0.0, 0.3703], ["Ga", 0.6667, 0.3333, 0.3703], ["Ga", 0.8333, 0.6667, 0.3703], ["Ga", 0.8333, 0.1667, 0.3703], ["N", 0.1667, 0.6667, 0.3569], ["N", 0.3333, 1.0, 0.3569], ["N", 0.1667, 0.1667, 0.3569], ["N", 0.3333, 0.5, 0.3569], ["N", 0.5, 0.8333, 0.3569], ["N", 0.5, 0.3333, 0.3569], ["N", 0.6667, 0.6667, 0.3569], ["N", 0.8333, 1.0, 0.3569], ["N", 0.6667, 0.1667, 0.3569], ["N", 0.8333, 0.5, 0.3569], ["N", 0.0, 0.8333, 0.3569], ["N", 1.0, 0.3333, 0.3569], ["H", 0.3333, 1.0, 0.3355], ["H", 0.1667, 0.1667, 0.3355], ["H", 0.3333, 0.5, 0.3355], ["H", 0.5, 0.8333, 0.3355], ["H", 0.6667, 0.6667, 0.3355], ["H", 0.6667, 0.1667, 0.3355], ["H", 0.8333, 0.5, 0.3355], ["H", 0.0, 0.8333, 0.3355], ["H", 1.0, 0.3333, 0.3355], ["Ga", 0.0028, 0.4987, 0.998], ["Ga", 0.1732, 0.8298, 0.9988], ["Ga", 0.0015, 0.9961, 0.0022], ["Ga", 0.1704, 0.329, 0.0021], ["Ga", 0.3353, 0.6614, 0.002], ["Ga", 0.3359, 0.1618, 0.0021], ["Ga", 0.5066, 0.4994, 0.0028], ["Ga", 0.6711, 0.8313, 0.0031], ["Ga", 0.5005, 0.9958, 0.9992], ["Ga", 0.6649, 0.3267, 0.9985], ["Ga", 0.8392, 0.6663, 0.9997], ["Ga", 0.8305, 0.1594, 0.9975], ["N", 0.1681, 0.6608, 0.014], ["N", 0.3363, 0.9946, 0.0141], ["N", 0.1686, 0.1649, 0.0142], ["N", 0.3342, 0.494, 0.0144], ["N", 0.5011, 0.8277, 0.0139], ["N", 0.5028, 0.3307, 0.0141], ["N", 0.6751, 0.667, 0.0148], ["N", 0.8358, 0.0006, 0.0149], ["N", 0.6677, 0.1632, 0.013], ["N", 0.834, 0.4961, 0.0117], ["N", 0.0065, 0.8296, 0.0136], ["N", 0.0007, 0.3284, 0.0107], ["Ga", 0.1663, 0.6661, 0.0543], ["Ga", 0.3336, 0.9982, 0.0544], ["Ga", 0.1669, 0.1664, 0.0551], ["Ga", 0.3333, 0.4995, 0.0553], ["Ga", 0.5, 0.8333, 0.0547], ["Ga", 0.5011, 0.3326, 0.0547], ["Ga", 0.6687, 0.6673, 0.0552], ["Ga", 0.8339, 0.0013, 0.0549], ["Ga", 0.6668, 0.1661, 0.0537], ["Ga", 0.8333, 0.4993, 0.0534], ["Ga", 0.0012, 0.8322, 0.0543], ["Ga", 0.999, 0.3325, 0.0535], ["N", 0.0, 0.5, 0.0678], ["N", 0.1667, 0.8333, 0.0678], ["N", 0.0, 0.0, 0.0678], ["N", 0.1667, 0.3333, 0.0678], ["N", 0.3333, 0.6667, 0.0678], ["N", 0.3333, 0.1667, 0.0678], ["N", 0.5, 0.5, 0.0678], ["N", 0.6667, 0.8333, 0.0678], ["N", 0.5, 0.0, 0.0678], ["N", 0.6667, 0.3333, 0.0678], ["N", 0.8333, 0.6667, 0.0678], ["N", 0.8333, 0.1667, 0.0678], ["Ga", 0.0, 0.5, 0.1089], ["Ga", 0.1667, 0.8333, 0.1089], ["Ga", 0.0, 0.0, 0.1089], ["Ga", 0.1667, 0.3333, 0.1089], ["Ga", 0.3333, 0.6667, 0.1089], ["Ga", 0.3333, 0.1667, 0.1089], ["Ga", 0.5, 0.5, 0.1089], ["Ga", 0.6667, 0.8333, 0.1089], ["Ga", 0.5, 0.0, 0.1089], ["Ga", 0.6667, 0.3333, 0.1089], ["Ga", 0.8333, 0.6667, 0.1089], ["Ga", 0.8333, 0.1667, 0.1089], ["N", 0.1667, 0.6667, 0.1223], ["N", 0.3333, 1.0, 0.1223], ["N", 0.1667, 0.1667, 0.1223], ["N", 0.3333, 0.5, 0.1223], ["N", 0.5, 0.8333, 0.1223], ["N", 0.5, 0.3333, 0.1223], ["N", 0.6667, 0.6667, 0.1223], ["N", 0.8333, 1.0, 0.1223], ["N", 0.6667, 0.1667, 0.1223], ["N", 0.8333, 0.5, 0.1223], ["N", 0.0, 0.8333, 0.1223], ["N", 1.0, 0.3333, 0.1223], ["Ga", 0.1667, 0.6667, 0.1633], ["Ga", 0.3333, 1.0, 0.1633], ["Ga", 0.1667, 0.1667, 0.1633], ["Ga", 0.3333, 0.5, 0.1633], ["Ga", 0.5, 0.8333, 0.1633], ["Ga", 0.5, 0.3333, 0.1633], ["Ga", 0.6667, 0.6667, 0.1633], ["Ga", 0.8333, 1.0, 0.1633], ["Ga", 0.6667, 0.1667, 0.1633], ["Ga", 0.8333, 0.5, 0.1633], ["Ga", 0.0, 0.8333, 0.1633], ["Ga", 1.0, 0.3333, 0.1633], ["N", 0.0, 0.5, 0.1767], ["N", 0.1667, 0.8333, 0.1767], ["N", 0.0, 0.0, 0.1767], ["N", 0.1667, 0.3333, 0.1767], ["N", 0.3333, 0.6667, 0.1767], ["N", 0.3333, 0.1667, 0.1767], ["N", 0.5, 0.5, 0.1767], ["N", 0.6667, 0.8333, 0.1767], ["N", 0.5, 0.0, 0.1767], ["N", 0.6667, 0.3333, 0.1767], ["N", 0.8333, 0.6667, 0.1767], ["N", 0.8333, 0.1667, 0.1767], ["Ga", 0.0, 0.5, 0.2177], ["Ga", 0.1667, 0.8333, 0.2177], ["Ga", 0.0, 0.0, 0.2177], ["Ga", 0.1667, 0.3333, 0.2177], ["Ga", 0.3333, 0.6667, 0.2177], ["Ga", 0.3333, 0.1667, 0.2177], ["Ga", 0.5, 0.5, 0.2177], ["Ga", 0.6667, 0.8333, 0.2177], ["Ga", 0.5, 0.0, 0.2177], ["Ga", 0.6667, 0.3333, 0.2177], ["Ga", 0.8333, 0.6667, 0.2177], ["Ga", 0.8333, 0.1667, 0.2177], ["N", 0.1667, 0.6667, 0.2312], ["N", 0.3333, 1.0, 0.2312], ["N", 0.1667, 0.1667, 0.2312], ["N", 0.3333, 0.5, 0.2312], ["N", 0.5, 0.8333, 0.2312], ["N", 0.5, 0.3333, 0.2312], ["N", 0.6667, 0.6667, 0.2312], ["N", 0.8333, 1.0, 0.2312], ["N", 0.6667, 0.1667, 0.2312], ["N", 0.8333, 0.5, 0.2312], ["N", 0.0, 0.8333, 0.2312], ["N", 1.0, 0.3333, 0.2312], ["H", 0.3333, 1.0, 0.2525], ["H", 0.1667, 0.1667, 0.2525], ["H", 0.3333, 0.5, 0.2525], ["H", 0.5, 0.8333, 0.2525], ["H", 0.6667, 0.6667, 0.2525], ["H", 0.6667, 0.1667, 0.2525], ["H", 0.8333, 0.5, 0.2525], ["H", 0.0, 0.8333, 0.2525], ["H", 1.0, 0.3333, 0.2525], ["O", 0.5959, 0.1741, 0.9058], ["Ge", 0.5977, 0.9927, 0.8238], ["O", 0.4439, 0.1266, 0.7177], ["O", 0.7161, 0.7147, 0.9233], ["O", 0.8754, 0.8353, 0.8194], ["Ge", 0.825, 0.6376, 0.9242], ["O", 0.1625, 0.1952, 0.8512], ["Ge", 0.1782, 0.6561, 0.9471], ["O", 0.5021, 0.8553, 0.6905], ["O", 0.5821, 0.6682, 0.8185], ["Ge", 0.4144, 0.513, 0.7068], ["O", 0.2106, 0.6382, 0.9125], ["O", 0.9157, 0.957, 0.9132], ["O", 0.6961, 0.1751, 0.6723], ["Ge", 0.1809, 0.4094, 0.7706], ["Ge", 0.3262, 0.725, 0.6967], ["Ge", 0.6582, 0.9902, 0.9466], ["O", 0.9935, 0.9938, 0.9647], ["O", 0.2099, 0.6808, 0.8557], ["Ge", 0.2948, 0.2117, 0.9379], ["O", 0.7303, 0.9665, 0.8368], ["O", 0.9922, 0.1439, 0.689], ["O", 0.9418, 0.8191, 0.6682], ["Ge", 0.2303, 0.0825, 0.8507], ["O", 0.6541, 0.1604, 0.8103], ["O", 0.973, 0.3661, 0.6568], ["B", 0.444, 0.5845, 0.8243], ["Ge", 0.4532, 0.401, 0.765], ["Ge", 0.391, 0.5215, 0.9454], ["O", 0.2738, 0.6337, 0.6649], ["Ge", 0.9984, 0.7205, 0.6472], ["O", 0.2501, 0.3423, 0.9509], ["O", 0.456, 0.4207, 0.6267], ["O", 0.2006, 0.0868, 0.9129], ["B", 0.7575, 0.3778, 0.7347], ["O", 0.5713, 0.64, 0.6912], ["O", 0.9284, 0.3406, 0.79], ["O", 0.3502, 0.1704, 0.6255], ["O", 0.7016, 0.2921, 0.7577], ["O", 0.2782, 0.9996, 0.6731], ["O", 0.138, 0.2883, 0.7981], ["O", 0.8611, 0.7545, 0.7721], ["O", 0.9902, 0.0041, 0.6256], ["O", 0.0494, 0.6394, 0.6716], ["O", 0.1987, 0.5041, 0.6171], ["O", 0.7736, 0.3297, 0.7099], ["Ge", 0.2105, 0.3424, 0.8313], ["Ge", 0.467, 0.0684, 0.8808], ["B", 0.4192, 0.3031, 0.6408], ["O", 0.0957, 0.9317, 0.8667], ["O", 0.6401, 0.8094, 0.7403], ["O", 0.2643, 0.3885, 0.6882], ["Ge", 0.052, 0.9327, 0.9016], ["O", 0.6903, 0.8191, 0.6295], ["B", 0.7506, 0.2076, 0.6985], ["O", 0.4478, 0.589, 0.9128], ["O", 0.5258, 0.871, 0.7957], ["O", 0.3155, 0.6199, 0.9627], ["O", 0.8556, 0.6987, 0.6242], ["O", 0.1042, 0.3093, 0.7402], ["O", 0.8072, 0.1379, 0.959], ["O", 0.3397, 0.2262, 0.7736], ["Ge", 0.1392, 0.2512, 0.7088], ["Ge", 0.7941, 0.575, 0.7704], ["O", 0.6167, 0.4791, 0.7814], ["O", 0.5066, 0.9667, 0.9616], ["Ge", 0.3202, 0.9999, 0.6387], ["O", 0.0177, 0.5872, 0.622], ["O", 0.9922, 0.7528, 0.9109], ["O", 0.6568, 0.3095, 0.9608], ["O", 0.3419, 0.9143, 0.8977], ["B", 0.927, 0.8558, 0.7924], ["O", 0.1292, 0.5367, 0.7758], ["Ge", 0.6128, 0.9179, 0.7631], ["O", 0.7093, 0.7491, 0.8714], ["Ge", 0.6225, 0.8104, 0.703], ["O", 0.4361, 0.294, 0.6691], ["O", 0.8577, 0.706, 0.9605], ["O", 0.3446, 0.6133, 0.7213], ["Ge", 0.3147, 0.7527, 0.8855], ["O", 0.4581, 0.3259, 0.9224], ["O", 0.3906, 0.1629, 0.8686], ["B", 0.9917, 0.4808, 0.7843], ["O", 0.3657, 0.4956, 0.7715], ["O", 0.7758, 0.0673, 0.7703], ["O", 0.1601, 0.8583, 0.6255], ["O", 0.257, 0.8121, 0.7154], ["O", 0.2043, 0.8102, 0.9618], ["Ge", 0.5945, 0.748, 0.8981], ["O", 0.353, 0.6357, 0.8252], ["Ge", 0.7217, 0.8035, 0.8365], ["Ge", 0.854, 0.8569, 0.6415], ["O", 0.2104, 0.1425, 0.7136], ["O", 0.3209, 0.1285, 0.9653], ["O", 0.7513, 0.4694, 0.9127], ["O", 0.7909, 0.1221, 0.7117], ["O", 0.2586, 0.9446, 0.7633], ["O", 0.457, 0.9837, 0.6267], ["O", 0.4671, 0.7527, 0.8755], ["O", 0.8065, 0.1365, 0.6239], ["Ge", 0.3463, 0.1547, 0.6931], ["O", 0.642, 0.917, 0.9137], ["O", 0.696, 0.8587, 0.964], ["O", 0.7183, 0.3436, 0.6257], ["O", 0.0432, 0.9808, 0.7849], ["O", 0.1497, 0.447, 0.8465], ["O", 0.2707, 0.0387, 0.8185], ["Ge", 0.365, 0.9631, 0.7351], ["O", 0.7958, 0.516, 0.7364], ["O", 0.0228, 0.5178, 0.9598], ["O", 0.498, 0.9905, 0.8519], ["O", 0.4632, 0.4133, 0.7279], ["O", 0.3948, 0.4449, 0.8298], ["O", 0.5231, 0.98, 0.7442], ["B", 0.2366, 0.5878, 0.842], ["Ge", 0.8474, 0.8714, 0.946], ["Ge", 0.225, 0.0535, 0.7841], ["O", 0.7855, 0.9275, 0.6877], ["Ge", 0.7617, 0.2117, 0.7809], ["O", 0.926, 0.5567, 0.7879], ["Ge", 0.105, 0.5376, 0.6487], ["Ge", 0.6091, 0.3129, 0.9268], ["O", 0.5261, 0.5389, 0.9659], ["Ge", 0.7992, 0.2643, 0.6434], ["B", 0.8559, 0.0653, 0.6963]]}, "structure_after_r2scan": {"lattice_angstrom": [[9.567, 5.524, 0.0], [-9.567, 5.524, 0.0], [0.0, 0.0, 47.712]], "sites_fractional": [["Ga", 0.0012, 0.5106, 0.5869], ["Ga", 0.1611, 0.8336, 0.5859], ["Ga", 0.999, 0.0064, 0.587], ["Ga", 0.1666, 0.3556, 0.5895], ["Ga", 0.3195, 0.6514, 0.5892], ["Ga", 0.3334, 0.1735, 0.5851], ["Ga", 0.4969, 0.4909, 0.5893], ["Ga", 0.6663, 0.8329, 0.5907], ["Ga", 0.4946, 0.9983, 0.5888], ["Ga", 0.6734, 0.3328, 0.5881], ["Ga", 0.8325, 0.6678, 0.5859], ["Ga", 0.8283, 0.1618, 0.5867], ["N", 0.1704, 0.6735, 0.5731], ["N", 0.3288, 0.0025, 0.5742], ["N", 0.1666, 0.1801, 0.5761], ["N", 0.3395, 0.5006, 0.5737], ["N", 0.4936, 0.8267, 0.578], ["N", 0.5062, 0.3329, 0.5742], ["N", 0.6607, 0.6627, 0.576], ["N", 0.8282, 0.9964, 0.5736], ["N", 0.6601, 0.1612, 0.574], ["N", 0.8325, 0.503, 0.5732], ["N", 0.9987, 0.8379, 0.5732], ["N", 0.9946, 0.3372, 0.5749], ["Ga", 0.1678, 0.6677, 0.5329], ["Ga", 0.3332, 0.0001, 0.5334], ["Ga", 0.166, 0.1691, 0.5341], ["Ga", 0.3345, 0.5, 0.5334], ["Ga", 0.4993, 0.8319, 0.5352], ["Ga", 0.5022, 0.3344, 0.5335], ["Ga", 0.665, 0.6661, 0.5345], ["Ga", 0.832, 0.9989, 0.5335], ["Ga", 0.6655, 0.166, 0.5336], ["Ga", 0.8331, 0.5002, 0.5331], ["Ga", 0.9999, 0.834, 0.533], ["Ga", 0.9994, 0.3337, 0.5338], ["N", 0.0, 0.5, 0.5202], ["N", 0.1667, 0.8333, 0.5202], ["N", 0.0, 0.0, 0.5202], ["N", 0.1667, 0.3333, 0.5202], ["N", 0.3333, 0.6667, 0.5202], ["N", 0.3333, 0.1667, 0.5202], ["N", 0.5, 0.5, 0.5202], ["N", 0.6667, 0.8333, 0.5202], ["N", 0.5, 0.0, 0.5202], ["N", 0.6667, 0.3333, 0.5202], ["N", 0.8333, 0.6667, 0.5202], ["N", 0.8333, 0.1667, 0.5202], ["Ga", 0.0, 0.5, 0.4792], ["Ga", 0.1667, 0.8333, 0.4792], ["Ga", 0.0, 0.0, 0.4792], ["Ga", 0.1667, 0.3333, 0.4792], ["Ga", 0.3333, 0.6667, 0.4792], ["Ga", 0.3333, 0.1667, 0.4792], ["Ga", 0.5, 0.5, 0.4792], ["Ga", 0.6667, 0.8333, 0.4792], ["Ga", 0.5, 0.0, 0.4792], ["Ga", 0.6667, 0.3333, 0.4792], ["Ga", 0.8333, 0.6667, 0.4792], ["Ga", 0.8333, 0.1667, 0.4792], ["N", 0.1667, 0.6667, 0.4658], ["N", 0.3333, 1.0, 0.4658], ["N", 0.1667, 0.1667, 0.4658], ["N", 0.3333, 0.5, 0.4658], ["N", 0.5, 0.8333, 0.4658], ["N", 0.5, 0.3333, 0.4658], ["N", 0.6667, 0.6667, 0.4658], ["N", 0.8333, 1.0, 0.4658], ["N", 0.6667, 0.1667, 0.4658], ["N", 0.8333, 0.5, 0.4658], ["N", 0.0, 0.8333, 0.4658], ["N", 1.0, 0.3333, 0.4658], ["Ga", 0.1667, 0.6667, 0.4248], ["Ga", 0.3333, 1.0, 0.4248], ["Ga", 0.1667, 0.1667, 0.4248], ["Ga", 0.3333, 0.5, 0.4248], ["Ga", 0.5, 0.8333, 0.4248], ["Ga", 0.5, 0.3333, 0.4248], ["Ga", 0.6667, 0.6667, 0.4248], ["Ga", 0.8333, 1.0, 0.4248], ["Ga", 0.6667, 0.1667, 0.4248], ["Ga", 0.8333, 0.5, 0.4248], ["Ga", 0.0, 0.8333, 0.4248], ["Ga", 1.0, 0.3333, 0.4248], ["N", 0.0, 0.5, 0.4113], ["N", 0.1667, 0.8333, 0.4113], ["N", 0.0, 0.0, 0.4113], ["N", 0.1667, 0.3333, 0.4113], ["N", 0.3333, 0.6667, 0.4113], ["N", 0.3333, 0.1667, 0.4113], ["N", 0.5, 0.5, 0.4113], ["N", 0.6667, 0.8333, 0.4113], ["N", 0.5, 0.0, 0.4113], ["N", 0.6667, 0.3333, 0.4113], ["N", 0.8333, 0.6667, 0.4113], ["N", 0.8333, 0.1667, 0.4113], ["Ga", 0.0, 0.5, 0.3703], ["Ga", 0.1667, 0.8333, 0.3703], ["Ga", 0.0, 0.0, 0.3703], ["Ga", 0.1667, 0.3333, 0.3703], ["Ga", 0.3333, 0.6667, 0.3703], ["Ga", 0.3333, 0.1667, 0.3703], ["Ga", 0.5, 0.5, 0.3703], ["Ga", 0.6667, 0.8333, 0.3703], ["Ga", 0.5, 0.0, 0.3703], ["Ga", 0.6667, 0.3333, 0.3703], ["Ga", 0.8333, 0.6667, 0.3703], ["Ga", 0.8333, 0.1667, 0.3703], ["N", 0.1667, 0.6667, 0.3569], ["N", 0.3333, 1.0, 0.3569], ["N", 0.1667, 0.1667, 0.3569], ["N", 0.3333, 0.5, 0.3569], ["N", 0.5, 0.8333, 0.3569], ["N", 0.5, 0.3333, 0.3569], ["N", 0.6667, 0.6667, 0.3569], ["N", 0.8333, 1.0, 0.3569], ["N", 0.6667, 0.1667, 0.3569], ["N", 0.8333, 0.5, 0.3569], ["N", 0.0, 0.8333, 0.3569], ["N", 1.0, 0.3333, 0.3569], ["H", 0.3333, 1.0, 0.3355], ["H", 0.1667, 0.1667, 0.3355], ["H", 0.3333, 0.5, 0.3355], ["H", 0.5, 0.8333, 0.3355], ["H", 0.6667, 0.6667, 0.3355], ["H", 0.6667, 0.1667, 0.3355], ["H", 0.8333, 0.5, 0.3355], ["H", 0.0, 0.8333, 0.3355], ["H", 1.0, 0.3333, 0.3355], ["Ga", 0.0003, 0.4991, 0.9985], ["Ga", 0.1707, 0.8321, 0.9993], ["Ga", 0.9997, 0.9983, 0.002], ["Ga", 0.171, 0.3312, 0.9995], ["Ga", 0.3328, 0.6632, 0.0023], ["Ga", 0.3333, 0.1627, 0.0021], ["Ga", 0.5044, 0.5018, 0.0027], ["Ga", 0.6682, 0.8335, 0.0036], ["Ga", 0.4983, 0.9985, 0.0001], ["Ga", 0.6625, 0.3291, 0.9984], ["Ga", 0.8368, 0.6686, 0.9993], ["Ga", 0.8291, 0.1619, 0.9976], ["N", 0.1662, 0.6629, 0.0141], ["N", 0.334, 0.9965, 0.0144], ["N", 0.1666, 0.1671, 0.0139], ["N", 0.3322, 0.4959, 0.0142], ["N", 0.4987, 0.8299, 0.0142], ["N", 0.5002, 0.3324, 0.0138], ["N", 0.6732, 0.6689, 0.0147], ["N", 0.834, 0.0024, 0.0149], ["N", 0.6666, 0.1664, 0.0131], ["N", 0.8319, 0.4982, 0.0116], ["N", 0.0038, 0.8313, 0.0134], ["N", 0.0007, 0.3297, 0.0106], ["Ga", 0.1661, 0.6664, 0.0544], ["Ga", 0.3333, 0.9987, 0.0547], ["Ga", 0.1666, 0.1672, 0.0547], ["Ga", 0.3325, 0.4991, 0.055], ["Ga", 0.4995, 0.8334, 0.0549], ["Ga", 0.5007, 0.3329, 0.0545], ["Ga", 0.6685, 0.6673, 0.0551], ["Ga", 0.8339, 0.0016, 0.0549], ["Ga", 0.6669, 0.1668, 0.0538], ["Ga", 0.8329, 0.4997, 0.0534], ["Ga", 0.0007, 0.8325, 0.0542], ["Ga", 0.9997, 0.3324, 0.0532], ["N", 0.0, 0.5, 0.0678], ["N", 0.1667, 0.8333, 0.0678], ["N", 0.0, 0.0, 0.0678], ["N", 0.1667, 0.3333, 0.0678], ["N", 0.3333, 0.6667, 0.0678], ["N", 0.3333, 0.1667, 0.0678], ["N", 0.5, 0.5, 0.0678], ["N", 0.6667, 0.8333, 0.0678], ["N", 0.5, 0.0, 0.0678], ["N", 0.6667, 0.3333, 0.0678], ["N", 0.8333, 0.6667, 0.0678], ["N", 0.8333, 0.1667, 0.0678], ["Ga", 0.0, 0.5, 0.1089], ["Ga", 0.1667, 0.8333, 0.1089], ["Ga", 0.0, 0.0, 0.1089], ["Ga", 0.1667, 0.3333, 0.1089], ["Ga", 0.3333, 0.6667, 0.1089], ["Ga", 0.3333, 0.1667, 0.1089], ["Ga", 0.5, 0.5, 0.1089], ["Ga", 0.6667, 0.8333, 0.1089], ["Ga", 0.5, 0.0, 0.1089], ["Ga", 0.6667, 0.3333, 0.1089], ["Ga", 0.8333, 0.6667, 0.1089], ["Ga", 0.8333, 0.1667, 0.1089], ["N", 0.1667, 0.6667, 0.1223], ["N", 0.3333, 1.0, 0.1223], ["N", 0.1667, 0.1667, 0.1223], ["N", 0.3333, 0.5, 0.1223], ["N", 0.5, 0.8333, 0.1223], ["N", 0.5, 0.3333, 0.1223], ["N", 0.6667, 0.6667, 0.1223], ["N", 0.8333, 1.0, 0.1223], ["N", 0.6667, 0.1667, 0.1223], ["N", 0.8333, 0.5, 0.1223], ["N", 0.0, 0.8333, 0.1223], ["N", 1.0, 0.3333, 0.1223], ["Ga", 0.1667, 0.6667, 0.1633], ["Ga", 0.3333, 1.0, 0.1633], ["Ga", 0.1667, 0.1667, 0.1633], ["Ga", 0.3333, 0.5, 0.1633], ["Ga", 0.5, 0.8333, 0.1633], ["Ga", 0.5, 0.3333, 0.1633], ["Ga", 0.6667, 0.6667, 0.1633], ["Ga", 0.8333, 1.0, 0.1633], ["Ga", 0.6667, 0.1667, 0.1633], ["Ga", 0.8333, 0.5, 0.1633], ["Ga", 0.0, 0.8333, 0.1633], ["Ga", 1.0, 0.3333, 0.1633], ["N", 0.0, 0.5, 0.1767], ["N", 0.1667, 0.8333, 0.1767], ["N", 0.0, 0.0, 0.1767], ["N", 0.1667, 0.3333, 0.1767], ["N", 0.3333, 0.6667, 0.1767], ["N", 0.3333, 0.1667, 0.1767], ["N", 0.5, 0.5, 0.1767], ["N", 0.6667, 0.8333, 0.1767], ["N", 0.5, 0.0, 0.1767], ["N", 0.6667, 0.3333, 0.1767], ["N", 0.8333, 0.6667, 0.1767], ["N", 0.8333, 0.1667, 0.1767], ["Ga", 0.0, 0.5, 0.2177], ["Ga", 0.1667, 0.8333, 0.2177], ["Ga", 0.0, 0.0, 0.2177], ["Ga", 0.1667, 0.3333, 0.2177], ["Ga", 0.3333, 0.6667, 0.2177], ["Ga", 0.3333, 0.1667, 0.2177], ["Ga", 0.5, 0.5, 0.2177], ["Ga", 0.6667, 0.8333, 0.2177], ["Ga", 0.5, 0.0, 0.2177], ["Ga", 0.6667, 0.3333, 0.2177], ["Ga", 0.8333, 0.6667, 0.2177], ["Ga", 0.8333, 0.1667, 0.2177], ["N", 0.1667, 0.6667, 0.2312], ["N", 0.3333, 1.0, 0.2312], ["N", 0.1667, 0.1667, 0.2312], ["N", 0.3333, 0.5, 0.2312], ["N", 0.5, 0.8333, 0.2312], ["N", 0.5, 0.3333, 0.2312], ["N", 0.6667, 0.6667, 0.2312], ["N", 0.8333, 1.0, 0.2312], ["N", 0.6667, 0.1667, 0.2312], ["N", 0.8333, 0.5, 0.2312], ["N", 0.0, 0.8333, 0.2312], ["N", 1.0, 0.3333, 0.2312], ["H", 0.3333, 1.0, 0.2525], ["H", 0.1667, 0.1667, 0.2525], ["H", 0.3333, 0.5, 0.2525], ["H", 0.5, 0.8333, 0.2525], ["H", 0.6667, 0.6667, 0.2525], ["H", 0.6667, 0.1667, 0.2525], ["H", 0.8333, 0.5, 0.2525], ["H", 0.0, 0.8333, 0.2525], ["H", 1.0, 0.3333, 0.2525], ["O", 0.5715, 0.1852, 0.9051], ["Ge", 0.5789, 0.0118, 0.8252], ["O", 0.4092, 0.1328, 0.7199], ["O", 0.698, 0.7207, 0.9232], ["O", 0.8426, 0.8431, 0.8195], ["Ge", 0.8061, 0.6438, 0.9237], ["O", 0.1326, 0.2108, 0.8523], ["Ge", 0.1684, 0.6583, 0.9477], ["O", 0.4761, 0.8672, 0.6936], ["O", 0.5516, 0.6771, 0.8186], ["Ge", 0.3793, 0.5195, 0.7069], ["O", 0.1933, 0.6464, 0.9126], ["O", 0.8954, 0.9648, 0.9137], ["O", 0.6871, 0.1786, 0.6711], ["Ge", 0.1474, 0.4174, 0.7703], ["Ge", 0.2983, 0.7359, 0.6973], ["Ge", 0.6479, 0.9957, 0.9473], ["O", 0.9841, 0.9954, 0.9645], ["O", 0.1853, 0.6968, 0.8567], ["Ge", 0.2738, 0.2091, 0.9396], ["O", 0.7042, 0.9759, 0.8387], ["O", 0.9537, 0.156, 0.6904], ["O", 0.9358, 0.8291, 0.6683], ["Ge", 0.2029, 0.1002, 0.851], ["O", 0.6449, 0.1796, 0.8108], ["O", 0.9701, 0.3741, 0.6572], ["B", 0.4129, 0.5945, 0.8246], ["Ge", 0.4151, 0.406, 0.7651], ["Ge", 0.3823, 0.5238, 0.946], ["O", 0.2671, 0.6551, 0.664], ["Ge", 0.9932, 0.7283, 0.6479], ["O", 0.2377, 0.3443, 0.9551], ["O", 0.4482, 0.4232, 0.6261], ["O", 0.178, 0.0955, 0.9133], ["B", 0.7081, 0.3765, 0.7338], ["O", 0.5396, 0.6489, 0.693], ["O", 0.8995, 0.3443, 0.779], ["O", 0.3467, 0.1738, 0.6254], ["O", 0.6532, 0.2884, 0.7566], ["O", 0.2748, 0.0053, 0.6731], ["O", 0.1012, 0.2987, 0.7985], ["O", 0.8234, 0.754, 0.7726], ["O", 0.991, 0.0104, 0.6249], ["O", 0.035, 0.64, 0.672], ["O", 0.1953, 0.5064, 0.6171], ["O", 0.7189, 0.3304, 0.7082], ["Ge", 0.1767, 0.3549, 0.8315], ["Ge", 0.4385, 0.0817, 0.881], ["B", 0.4086, 0.3066, 0.6407], ["O", 0.0711, 0.9456, 0.8663], ["O", 0.5891, 0.7991, 0.7441], ["O", 0.2357, 0.3957, 0.6866], ["Ge", 0.0304, 0.9405, 0.9014], ["O", 0.6893, 0.8295, 0.6293], ["B", 0.7183, 0.2146, 0.6985], ["O", 0.4278, 0.5892, 0.9128], ["O", 0.4927, 0.8829, 0.799], ["O", 0.3091, 0.6248, 0.9627], ["O", 0.8532, 0.7055, 0.6241], ["O", 0.0841, 0.3167, 0.7396], ["O", 0.7994, 0.1422, 0.9592], ["O", 0.2951, 0.2303, 0.7715], ["Ge", 0.1109, 0.2582, 0.7075], ["Ge", 0.7547, 0.5743, 0.7706], ["O", 0.5778, 0.4793, 0.7817], ["O", 0.4972, 0.9737, 0.9623], ["Ge", 0.3191, 0.0049, 0.639], ["O", 0.0169, 0.5949, 0.6217], ["O", 0.972, 0.7604, 0.9098], ["O", 0.6416, 0.3135, 0.9607], ["O", 0.3156, 0.9264, 0.8979], ["B", 0.89, 0.8584, 0.7923], ["O", 0.1013, 0.5495, 0.7756], ["Ge", 0.5691, 0.9151, 0.7658], ["O", 0.6815, 0.7519, 0.8714], ["Ge", 0.5909, 0.8159, 0.7068], ["O", 0.4166, 0.2989, 0.6693], ["O", 0.8423, 0.7082, 0.9601], ["O", 0.3025, 0.6141, 0.7211], ["Ge", 0.2933, 0.766, 0.886], ["O", 0.4351, 0.3314, 0.9242], ["O", 0.3635, 0.1773, 0.8686], ["B", 0.9593, 0.4871, 0.7807], ["O", 0.3324, 0.504, 0.7721], ["O", 0.7358, 0.0636, 0.7703], ["O", 0.158, 0.8635, 0.6259], ["O", 0.2235, 0.8181, 0.7159], ["O", 0.1911, 0.8114, 0.9619], ["Ge", 0.5721, 0.7532, 0.8988], ["O", 0.3247, 0.6484, 0.8261], ["Ge", 0.6906, 0.8107, 0.837], ["Ge", 0.8526, 0.865, 0.6406], ["O", 0.1727, 0.1402, 0.709], ["O", 0.3056, 0.1228, 0.9654], ["O", 0.7297, 0.475, 0.9124], ["O", 0.7558, 0.1351, 0.7146], ["O", 0.2176, 0.9486, 0.764], ["O", 0.4556, 0.989, 0.6267], ["O", 0.4451, 0.7638, 0.8769], ["O", 0.8108, 0.1451, 0.624], ["Ge", 0.3214, 0.1588, 0.6927], ["O", 0.6227, 0.9219, 0.9144], ["O", 0.6847, 0.8633, 0.9646], ["O", 0.7187, 0.3492, 0.6252], ["O", 0.0033, 0.9838, 0.7838], ["O", 0.1169, 0.4613, 0.8463], ["O", 0.2383, 0.0591, 0.8181], ["Ge", 0.3273, 0.9673, 0.7365], ["O", 0.7511, 0.5157, 0.7363], ["O", 0.0164, 0.5162, 0.9603], ["O", 0.4729, 0.0083, 0.8521], ["O", 0.4236, 0.4164, 0.728], ["O", 0.3612, 0.4541, 0.8297], ["O", 0.4819, 0.9817, 0.7473], ["B", 0.2076, 0.6018, 0.8425], ["Ge", 0.834, 0.8753, 0.9463], ["Ge", 0.1851, 0.061, 0.7839], ["O", 0.7596, 0.9343, 0.6951], ["Ge", 0.7262, 0.2135, 0.778], ["O", 0.8874, 0.5544, 0.7873], ["Ge", 0.1, 0.5445, 0.6486], ["Ge", 0.5891, 0.3209, 0.9273], ["O", 0.5198, 0.5431, 0.9658], ["Ge", 0.7983, 0.2701, 0.6435], ["B", 0.822, 0.0748, 0.7005]]}, "definitions": "The barrier for holes is the channel's valence edge less the insulator's, and that for electrons is the insulator's conduction edge less the channel's. By our own rule, the glass's valence edge passes over one filled level for every 20 anions, which in oxides usually puts it 0.2 to 0.7 eV under the highest, and with nitrogen can put it further. Its conduction edge passes over up to as many empty levels that are spread over fewer than ten atoms.", "run_times": ["r²SCAN and HSE06 on the channel's crystal (4 atoms): 11 s on 16 vCPUs (Intel Xeon).", "melt, quench and vibrations of the glass with PET-MAD, 6 runs (116 atoms): 2,607 to 2,742 s each on 4 vCPUs (AMD EPYC).", "r²SCAN relaxation of the glass in the DFT code, 6 runs (116 atoms): 144 to 982 s each on 16 vCPUs (AMD EPYC, Intel Xeon).", "levels of the glass in the DFT code, once with HSE06 and twice with dielectric-dependent PBE0, 6 runs (116 atoms): 396 to 903 s each on 16 vCPUs (AMD EPYC, Intel Xeon).", "melt and quench of the insulator on the channel with PET-MAD, 10 runs (293 atoms): 1,197 to 1,933 s each on 16 vCPUs (AMD EPYC).", "r²SCAN relaxation of the stack in the DFT code, 10 runs (383 atoms): 331 to 1,830 s each on 16 vCPUs (AMD EPYC, Intel Xeon)."]}